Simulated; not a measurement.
{"formula": "Mg3Al4", "space_group": "R-3m", "property": "relaxed structure and formation energy", "method": {"name": "r²SCAN", "program": "dft", "known_error": "On alloys and other crystals with few anions or none in our tests, it missed measured formation enthalpies by 0.05 eV per atom and volumes by 1.5% on average. Its competing phases and elements may have used any of our builds. Put on one zero, their energies agreed within 0.13 meV per atom in nine of ten, but about one magnetic run in fifty ended in another state."}, "notes": ["A learned potential took the relaxation's first steps, and DFT finished it. No distortion of lower symmetry was looked for, except any that an order of spins or orbitals brings, so the crystal may be unstable against one.", "The hull is built from a list of measured and predicted phases of these elements, in the same method. Most of those were relaxed by a learned potential and then loosely by DFT, which in a few left the potential's cell as it was.", "The states at the Fermi level are averaged over about 0.1 eV.", "A label such as Mg1 counts that element's sites, in the structure's order.", "The formation energy is relative to hcp Mg and fcc Al.", "Our list of phases has no other structure of this formula, so none was compared."], "structure": {"cell": {"a": 4.656, "c": 21.553}, "sites": [["Mg", "3a", 0, 0, 0], ["Mg", "6c", 0, 0, 0.4309], ["Al", "6c", 0, 0, 0.1701], ["Al", "6c", 0, 0, 0.2987]], "relaxed_in": "r²SCAN", "before_relaxation": {"source": "a calculated one from the Open Quantum Materials Database", "space_group": "R-3m", "cell": {"a": 4.73, "c": 21.193}, "sites": [["Mg", "3a", 0, 0, 0], ["Mg", "6c", 0, 0, 0.4309], ["Al", "6c", 0, 0, 0.1659], ["Al", "6c", 0, 0, 0.2966]]}}, "values": {"formation_energy_eV_per_atom": 0.084, "energy_above_hull_meV_per_atom": 98, "cohesive_energy_eV_per_atom": 2.7, "band_gap_eV": 0.0, "states_at_fermi_level_per_eV_per_atom": 0.34, "unenhanced_sommerfeld_coefficient_mJ_per_K2_per_mol_of_atoms": 0.79, "density_g_per_cm3": 2.23, "volume_Å3_per_atom": 19.26, "magnetic_order": "none", "dimensions_of_bonding": 3, "is_polar": false, "nearest_neighbours_Å": {"Al–Al": 2.69, "Mg–Al": 2.79}, "neighbours": {"Mg1": "6 Al at 2.79 Å and 6 Mg at 3.41 Å", "Mg2": "10 Al at 2.85 to 3.11 Å and 4 Mg (1 at 2.98 and 3 at 3.41 Å)", "Al1": "4 Al (3 at 2.69 and 1 at 2.77 Å) and 6 Mg (3 at 3.04 and 3 at 3.11 Å)", "Al2": "4 Al (1 at 2.77 and 3 at 3.07 Å) and 7 Mg (3 at 2.79, 1 at 2.85 and 3 at 3.01 Å)"}, "lowest_mixture_of_other_formulas": [{"formula": "MgAl2", "space_group": "P6_3/mmc", "share_of_atoms": 0.643, "formation_energy_eV_per_atom": -0.012, "structure_is_from": "the Materials Project"}, {"formula": "Mg3Al2", "space_group": "P4_132", "share_of_atoms": 0.357, "formation_energy_eV_per_atom": -0.018, "structure_is_from": "OQMD"}], "energy_above_that_mixture_meV_per_atom": 98}, "notes_on_the_results": {"notes": ["No moments survive from a start with parallel spins."]}, "run_times": {"relaxation_and_ground_state": ["The learned potential PET-MAD, first guess at the structure, which DFT may not use (7 atoms): 16 s on 4 vCPUs (AMD EPYC).", "r²SCAN single point, 4 runs (7 atoms): from 4 s (256 k-points, light settings) to 9 s (108 k-points, spin-polarised) on 4 vCPUs, summing to 27 s.", "r²SCAN relaxation (7 atoms, 320 k-points, 5 steps): 9 s on 4 vCPUs (Intel Xeon).", "r²SCAN relaxation (7 atoms, 864 k-points, 7 steps): 9 s on 16 vCPUs (Intel Xeon).", "r²SCAN single point with band energies (7 atoms, 392 k-points, bands at 168 k-points): 13 s on 4 vCPUs (Intel Xeon).", "Together these used 6.7 vCPU-minutes."]}}